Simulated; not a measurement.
{"formula": "Rb2GeO2Se", "space_group": "C2/m", "property": "effective masses", "method": {"name": "r²SCAN+rVV10 without spin–orbit coupling or phonons, as the bare bands' conductivity masses, averaged over each edge's carriers at 300 K", "program": "The DFT code and BoltzTraP2 26.3.1", "known_error": "We have no test on bands as narrow as its holes', whose masses depend strongly on the functional, and whose real carriers often hop as small polarons, while in our tests the electrons' masses of 12 semiconductors were 8% off HSE06's."}, "notes": ["A carrier's mass is the harmonic mean over directions.", "The distance to the next band is the least at one k-point, among the states within 0.1 eV of the edge.", "Coordinates of k are in the reciprocal axes of the conventional cell.", "The remaining notes are on the crystal's structure and ground state.", "The gap in r²SCAN+rVV10 is typically 20 to 30% too narrow, by our tests."], "values": {"electron_mass_mₑ": 0.41, "electron_masses_by_direction_mₑ": {"at 14° from the normal to the bc plane": 0.3, "at 14° from c": 0.49, "along b": 0.5}, "electron_density_of_states_mass_mₑ": 0.41, "effective_density_of_conduction_states_at_300_K_per_cm3": 6.5e+18, "conduction_bottom_at": "Γ", "distance_to_the_next_conduction_band_eV": 1.86, "hole_mass_mₑ": 3.1, "hole_masses_by_direction_mₑ": {"at 7° from the normal to the ab plane": 1.5, "at 7° from a": 5.2, "along b": 8.3}, "hole_density_of_states_mass_mₑ": 4.8, "effective_density_of_valence_states_at_300_K_per_cm3": 2.6e+20, "valence_top_at": "near k = (0, 0.19, 0)", "distance_to_the_next_valence_band_eV": 0.01}, "structure": {"cell": {"a": 13.052, "b": 6.661, "c": 8.543, "beta": 127.06}, "sites": [["Rb", "4i", 0.0962, 0, 0.307], ["Rb", "4i", 0.3646, 0, 0.2618], ["Ge", "4i", 0.387, 0, 0.8203], ["O", "4g", 0, 0.3093, 0], ["O", "4i", 0.3796, 0, 0.6133], ["Se", "4i", 0.1938, 0, 0.7704]], "relaxed_in": "r²SCAN+rVV10", "starting_structure": "a calculated one from the Open Quantum Materials Database"}, "ground_state": {"method": "r²SCAN+rVV10", "program": "dft", "energy_above_hull_meV_per_atom": 51, "magnetic_order": "none"}, "run_times": {"this_property": ["r²SCAN+rVV10 single point with band energies, 6 runs (12 atoms, 36 k-points): from 8 s (bands at 57 k-points) to 23 s (bands at 320 k-points) on 16 vCPUs, summing to 97 s.", "BoltzTraP2, band interpolation and Boltzmann transport (12 atoms, 5 bands, 700 irreducible k-points): 21 s on 4 vCPUs (AMD EPYC).", "Together these used 27 vCPU-minutes."]}}